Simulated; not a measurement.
{"material": "amorphous SiO₂/largely crystalline HfO₂ with an oxide layer of 75% Pm and 25% Sn", "family": "dipole layers between amorphous silica and largely crystalline hafnia", "design": {"dopant": "Sn", "codopant": "Pm", "share": 75}, "added_cations_1e14_per_cm2": {"Pm": 5.44, "Sn": 1.81}, "method": "Learned potentials made this structure. NEP89 quenched the two films, and PET-MAD relaxed them, and then, with every mass set to 25 u, melted the middle of the stack at 5000 K, held it at 3200 K for 4.5 ps, cooled it to 1400 K in 9 ps and then to 100 K, and relaxed it. r²SCAN in our DFT code at 500 eV (PAW, Γ point, dipole correction) then relaxed it for up to 12 steps, towards 0.12 eV/Å. Atoms tagged 0 stayed where the potentials put them, and those tagged 2 moved as one body. The undoped stacks' and crystalline oxides' values were calculated beforehand in our DFT code, with the same PAW files. A threshold shift is the vacuum step of a blank, which is the same stack with a layer of HfO₂, less this stack's. The learned potential is poor for open 4f shells, so it melted La in place of Pm, and only the DFT relaxation tells the two apart. There Pm is trivalent, with its 4f electrons held in the core, so their levels are left out of the gap.", "check_against_measurements": "This method missed its check: for six elements, differences between mean shifts were 0.32 V off, where 0.25 was allowed and predicting no change gives 0.44. That supports a large change's direction, and not its size. The other quantities are unchecked. No measured shift was compared for Pm. No measured shift was compared for Sn.", "limits": "There is no silicon channel, gate metal or fixed charge, and the layer was put at the interface by hand. The potentials have no explicit long-range electrostatics. PET-MAD's energies favour large dipoles more than r²SCAN's do, so it probably exaggerates differences between layers. The slab's free faces can set its gap. The melt's height is fixed by an assumed volume for each oxide, which the added thickness mostly repeats.", "note": "This is one small glass. Its step scatters from glass to glass by 0.6 to 1.2 V, depending on the layer, so only the mean of many is a prediction. A state's shares are as our DFT code divides it among the atoms, and another division would give other shares.", "caution": "Some of these results are doubtful; see the notes after them.", "zero_of_the_shifts": "The blank only adds HfO₂ to HfO₂, which should shift nothing, yet its vacuum step lies 0.26 ± 0.05 V from that of the stack with no layer, for an unknown cause. So the zero of these shifts is unsure by about that much, and those from the blank were mostly more negative than the measured ones.", "threshold_shift_of_all_cells_V": {"mean": -0.425, "standard_error": 0.08, "cells": 123, "mean_from_the_stack_with_no_layer": -0.168}, "r2SCAN": {"vacuum_step_hafnia_less_silica_eV": -2.058, "slab_gap_eV": 3.135, "highest_filled_state_shares": {"O": 0.95, "Si": 0.03, "Hf": 0.0, "Pm": 0.01, "Sn": 0.0}, "lowest_empty_state_shares": {"O": 0.53, "Si": 0.01, "Hf": 0.24, "Pm": 0.02, "Sn": 0.21}, "threshold_shift_V": 0.45, "largest_force_left_eV_per_angstrom": 0.037, "dopants": {"Pm": {"effective_coordination_number": 5.28, "oxygen_bond_angstrom": 2.376, "share_of_its_oxygens_on_Si": 0.55, "share_of_its_oxygens_on_Hf": 0.52}, "Sn": {"effective_coordination_number": 4.74, "oxygen_bond_angstrom": 2.032, "share_of_its_oxygens_on_Si": 0.3, "share_of_its_oxygens_on_Hf": 0.8}}, "Si_O_Si_bridges": 40, "oxygens_on_one_Si": 16, "O_O_bonds": 0}, "structure_from_the_learned_potentials": {"cell_angstrom": [10.5, 10.5, 29.0], "elements": "O O O Si O Si O Si O O O Si Si O Si O Si O O Si O O O Si Si O O O Si Si O Si O Si O Si O Si O Si O O Si O Si O O O O Si O O O O O O O O O O Si O Si O Si O O O O O Si O Hf Hf O Hf O O O O O O Hf O Hf Hf O Hf O Hf O O O O O Hf Hf Hf O O Hf O Hf O O O O Hf Hf O O O Hf O O O Hf O O Hf O O O Hf O O O O O O Hf O Hf O O O Hf O O Hf O O Hf O O Pm Pm Pm O O O O O O Sn O O O O Pm Pm Sn O Pm O", "tags": "111010011010001111101001000000111001010101100100101101010011110010001110222112122122121111221112111212121121212122121122212221212111212212121221111111111111111111111", "positions_angstrom": [[2.497, 5.874, 9.771], [6.616, 6.99, 15.926], [4.504, 0.217, 9.617], [3.048, 6.274, 8.322], [5.184, 3.736, 9.876], [3.704, 4.766, 5.857], [3.866, 1.414, 7.367], [3.146, 0.36, 14.159], [1.639, 7.95, 12.216], [5.513, 8.206, 5.242], [6.056, 6.174, 9.847], [8.765, 9.824, 6.175], [5.03, 0.634, 8.184], [2.208, 0.648, 5.418], [2.417, 9.211, 11.625], [2.533, 1.573, 15.091], [5.662, 7.373, 8.858], [8.438, 9.168, 11.499], [8.376, 1.303, 9.798], [8.962, 6.721, 6.366], [6.708, 2.158, 13.132], [8.94, 5.704, 7.646], [10.147, 10.12, 5.33], [3.9, 3.336, 10.818], [7.987, 1.631, 8.161], [7.657, 6.452, 5.395], [0.04, 3.918, 8.803], [5.44, 9.821, 7.292], [5.764, 9.775, 5.685], [8.961, 4.293, 8.442], [9.429, 0.743, 12.115], [5.189, 9.635, 10.622], [0.874, 1.44, 8.972], [3.611, 1.467, 5.767], [2.461, 5.691, 5.254], [7.173, 5.643, 16.699], [8.666, 0.412, 7.364], [6.621, 6.951, 14.228], [1.766, 6.825, 7.501], [0.912, 10.318, 9.003], [6.324, 6.992, 7.439], [7.943, 4.302, 9.715], [5.554, 1.242, 12.552], [6.371, 1.542, 8.234], [6.106, 6.777, 5.834], [7.128, 8.445, 13.885], [8.414, 3.063, 7.512], [5.112, 5.533, 5.431], [1.94, 9.788, 10.162], [1.471, 6.856, 5.892], [6.115, 8.682, 9.705], [9.992, 9.827, 9.591], [4.819, 0.511, 5.09], [2.649, 3.065, 9.819], [8.879, 8.308, 6.771], [4.403, 2.048, 11.729], [3.632, 4.993, 7.477], [3.628, 3.132, 5.444], [6.71, 4.493, 11.86], [0.469, 3.147, 11.181], [9.011, 10.471, 10.713], [4.015, 8.883, 11.419], [1.202, 9.896, 5.837], [1.726, 8.403, 5.357], [6.417, 4.704, 10.328], [1.096, 9.805, 7.441], [4.09, 7.516, 8.52], [7.354, 10.024, 5.358], [6.091, 0.006, 11.652], [4.736, 0.597, 13.838], [1.015, 2.882, 9.708], [10.402, 6.494, 5.624], [4.109, 9.447, 23.476], [9.366, 9.442, 23.488], [5.256, 0.694, 23.91], [8.871, 1.807, 19.855], [8.005, 0.192, 14.986], [0.33, 2.442, 22.091], [8.419, 1.84, 17.734], [5.582, 5.946, 22.091], [5.252, 4.197, 23.905], [4.549, 8.201, 19.558], [4.105, 5.943, 23.475], [8.112, 2.442, 21.905], [2.154, 2.338, 19.632], [1.447, 0.694, 22.373], [6.247, 4.624, 20.185], [1.891, 3.66, 15.808], [2.51, 2.46, 17.611], [9.839, 3.816, 17.768], [0.333, 9.444, 22.093], [8.107, 5.946, 21.904], [1.579, 0.495, 20.294], [2.425, 9.688, 18.08], [3.931, 1.046, 19.25], [1.442, 7.693, 22.369], [8.906, 9.522, 13.456], [1.675, 5.942, 18.998], [10.386, 2.682, 16.046], [2.816, 0.699, 23.849], [3.334, 9.671, 19.869], [0.009, 7.688, 23.903], [8.327, 5.914, 19.795], [5.252, 7.694, 23.906], [5.161, 1.06, 16.808], [0.961, 7.414, 17.682], [8.07, 0.694, 23.866], [9.542, 0.814, 16.124], [4.106, 2.443, 23.478], [7.046, 0.797, 20.16], [2.855, 5.94, 21.886], [1.647, 7.862, 20.16], [1.443, 4.192, 22.371], [2.861, 9.455, 21.888], [8.817, 5.32, 16.47], [5.587, 9.447, 22.096], [0.36, 8.967, 18.929], [6.999, 6.14, 18.245], [2.812, 4.195, 23.844], [9.364, 2.44, 23.488], [0.327, 5.941, 22.088], [9.209, 7.857, 19.436], [8.067, 7.694, 23.861], [6.697, 4.194, 22.387], [0.009, 4.191, 23.906], [0.173, 2.412, 19.051], [2.859, 2.442, 21.887], [5.185, 6.54, 13.729], [2.813, 7.696, 23.838], [10.128, 5.415, 19.178], [7.703, 9.319, 19.615], [1.207, 4.624, 17.461], [9.361, 5.94, 23.487], [1.011, 5.292, 14.85], [8.066, 4.193, 23.861], [8.116, 9.452, 21.905], [3.265, 0.73, 17.022], [0.013, 0.691, 23.908], [6.863, 7.505, 20.338], [6.701, 0.695, 22.39], [7.158, 9.461, 17.797], [5.586, 2.444, 22.097], [6.696, 7.695, 22.388], [1.77, 4.195, 20.267], [8.332, 3.761, 19.263], [1.588, 5.623, 11.784], [6.09, 2.71, 18.243], [8.737, 3.086, 11.966], [10.486, 10.283, 14.601], [3.249, 9.741, 15.389], [9.88, 4.961, 12.691], [9.466, 10.404, 19.64], [3.637, 4.17, 15.372], [6.391, 4.25, 16.503], [9.595, 5.751, 14.455], [2.383, 10.39, 12.824], [3.561, 4.386, 12.011], [7.615, 5.663, 14.078], [3.647, 5.607, 18.738], [5.264, 4.235, 13.823], [6.133, 9.606, 15.845], [5.208, 6.314, 19.676], [9.762, 7.752, 14.304], [1.124, 8.422, 15.564], [10.44, 9.896, 17.16]]}, "structure_after_r2SCAN": {"cell_angstrom": [10.5, 10.5, 29.0], "elements": "O O O Si O Si O Si O O O Si Si O Si O Si O O Si O O O Si Si O O O Si Si O Si O Si O Si O Si O Si O O Si O Si O O O O Si O O O O O O O O O O Si O Si O Si O O O O O Si O Hf Hf O Hf O O O O O O Hf O Hf Hf O Hf O Hf O O O O O Hf Hf Hf O O Hf O Hf O O O O Hf Hf O O O Hf O O O Hf O O Hf O O O Hf O O O O O O Hf O Hf O O O Hf O O Hf O O Hf O O Pm Pm Pm O O O O O O Sn O O O O Pm Pm Sn O Pm O", "tags": "111010011010001111101001000000111001010101100100101101010011110010001110222112122122121111221112111212121121212122121122212221212111212212121221111111111111111111111", "positions_angstrom": [[2.485, 5.875, 9.765], [6.365, 7.196, 15.678], [4.475, 0.243, 9.613], [3.048, 6.274, 8.322], [5.144, 3.874, 9.807], [3.704, 4.766, 5.857], [3.866, 1.414, 7.367], [3.09, 0.47, 13.953], [1.693, 7.91, 12.177], [5.513, 8.206, 5.242], [6.126, 6.275, 9.868], [8.765, 9.824, 6.175], [5.03, 0.634, 8.184], [2.208, 0.648, 5.418], [2.451, 9.168, 11.548], [2.447, 1.704, 14.823], [5.668, 7.422, 8.844], [8.407, 9.222, 11.383], [8.391, 1.379, 9.775], [8.962, 6.721, 6.366], [6.698, 2.293, 13.075], [8.94, 5.704, 7.646], [10.147, 10.12, 5.33], [3.879, 3.447, 10.76], [7.987, 1.631, 8.161], [7.657, 6.452, 5.395], [0.04, 3.918, 8.803], [5.44, 9.821, 7.292], [5.764, 9.775, 5.685], [8.961, 4.293, 8.442], [9.312, 0.848, 12.056], [5.212, 9.689, 10.605], [0.922, 1.445, 8.993], [3.611, 1.467, 5.767], [2.461, 5.691, 5.254], [7.025, 5.846, 16.375], [8.666, 0.412, 7.364], [6.434, 7.124, 13.981], [1.766, 6.825, 7.501], [0.944, 10.324, 8.986], [6.324, 6.992, 7.439], [7.93, 4.305, 9.703], [5.567, 1.369, 12.462], [6.371, 1.542, 8.234], [6.106, 6.777, 5.834], [6.937, 8.621, 13.669], [8.414, 3.063, 7.512], [5.112, 5.533, 5.431], [1.975, 9.689, 10.076], [1.471, 6.856, 5.892], [6.126, 8.751, 9.665], [10.015, 9.888, 9.588], [4.819, 0.511, 5.09], [2.637, 3.116, 9.789], [8.879, 8.308, 6.771], [4.42, 2.16, 11.641], [3.632, 4.993, 7.477], [3.628, 3.132, 5.444], [6.697, 4.511, 11.808], [0.456, 3.155, 11.184], [9.0, 10.543, 10.653], [4.069, 8.916, 11.428], [1.202, 9.896, 5.837], [1.726, 8.403, 5.357], [6.409, 4.775, 10.287], [1.096, 9.805, 7.441], [4.09, 7.516, 8.52], [7.354, 10.024, 5.358], [6.122, 0.124, 11.583], [4.701, 0.684, 13.7], [1.017, 2.898, 9.712], [10.402, 6.494, 5.624], [3.925, 9.669, 23.142], [9.182, 9.664, 23.154], [5.072, 0.916, 23.576], [8.713, 2.048, 19.549], [7.844, 0.312, 14.821], [0.145, 2.664, 21.758], [8.231, 2.042, 17.445], [5.397, 6.168, 21.757], [5.068, 4.418, 23.572], [4.402, 8.413, 19.228], [3.921, 6.165, 23.142], [7.928, 2.664, 21.572], [1.975, 2.554, 19.302], [1.263, 0.916, 22.04], [6.058, 4.826, 19.857], [1.78, 3.813, 15.49], [2.34, 2.652, 17.302], [9.701, 4.054, 17.444], [0.148, 9.665, 21.759], [7.923, 6.167, 21.571], [1.396, 0.69, 19.957], [2.285, 9.875, 17.762], [3.765, 1.244, 18.94], [1.258, 7.914, 22.036], [8.769, 9.639, 13.323], [1.51, 6.167, 18.645], [10.22, 2.877, 15.75], [2.632, 0.92, 23.515], [3.168, 9.863, 19.547], [-0.175, 7.91, 23.57], [8.178, 6.141, 19.472], [5.067, 7.916, 23.573], [5.086, 1.231, 16.554], [0.774, 7.648, 17.384], [7.886, 0.916, 23.533], [9.387, 1.014, 15.875], [3.922, 2.665, 23.144], [6.861, 1.035, 19.823], [2.67, 6.162, 21.553], [1.494, 8.085, 19.849], [1.259, 4.414, 22.037], [2.676, 9.676, 21.555], [8.676, 5.544, 16.204], [5.403, 9.668, 21.763], [0.184, 9.202, 18.663], [6.836, 6.334, 17.933], [2.628, 4.417, 23.511], [9.18, 2.661, 23.154], [0.143, 6.163, 21.754], [9.044, 8.079, 19.15], [7.882, 7.916, 23.528], [6.513, 4.416, 22.054], [-0.176, 4.412, 23.572], [0.003, 2.638, 18.743], [2.675, 2.663, 21.554], [5.05, 6.616, 13.451], [2.628, 7.918, 23.505], [9.983, 5.631, 18.879], [7.526, 9.547, 19.297], [1.063, 4.848, 17.117], [9.177, 6.162, 23.153], [0.898, 5.377, 14.461], [7.882, 4.415, 23.528], [7.932, 9.673, 21.572], [3.178, 0.934, 16.777], [-0.171, 0.913, 23.575], [6.691, 7.72, 20.008], [6.517, 0.917, 22.057], [7.008, 9.623, 17.489], [5.402, 2.666, 21.764], [6.512, 7.917, 22.054], [1.62, 4.413, 19.93], [8.171, 3.983, 18.934], [1.541, 5.639, 11.735], [6.049, 2.857, 17.879], [8.687, 3.159, 11.81], [10.357, 10.471, 14.406], [3.174, 9.872, 15.202], [9.713, 5.129, 12.396], [9.28, 10.639, 19.332], [3.53, 4.3, 15.104], [6.263, 4.432, 16.193], [9.489, 5.936, 14.155], [2.327, 10.426, 12.657], [3.517, 4.457, 11.98], [7.483, 5.872, 13.925], [3.484, 5.882, 18.374], [5.242, 4.375, 13.669], [5.983, 9.778, 15.567], [5.078, 6.521, 19.276], [9.683, 7.922, 14.162], [1.003, 8.722, 15.38], [10.316, 10.132, 16.916]]}, "notes_on_the_results": {"known_limit": "Where our DFT code holds a lanthanide's 4f shell in the core, it uses pslibrary's PAW files with an added f projector. That projector was set by agreement with VASP, so a repeat in VASP isn't wholly independent. "}, "run_times": ["melt and quench of 2 cells with the learned potential PET-MAD, 64 runs (165 atoms): 2,199 to 6,314 s each on 4 vCPUs (AMD EPYC, Intel Xeon).", "r²SCAN relaxation in our DFT code, 126 runs (165 atoms): 157 to 1,215 s each on 16 vCPUs (AMD EPYC, Intel Xeon).", "HSE06 single point in our DFT code, 4 runs (165 atoms): 413 to 1,012 s each on 16 vCPUs (AMD EPYC, Intel Xeon)."]}